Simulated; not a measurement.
{"what": "The passage of one W atom through monolayer h-BN with a six-atom hole (one ring).", "series": ["Metals through monolayer h-BN with a six-atom hole (one ring) (the metal changes)", "W through openings in monolayer h-BN (the opening changes)", "W through sheets with a six-atom hole (one ring) (the sheet changes)"], "method": "Plane-wave PAW DFT in our DFT code, with a smooth cutoff about 510 eV, Gaussian smearing of 0.01 eV, a dipole correction and a search for lower electronic states at each minimum and top. Structures, and every value that names no other method, are from r²SCAN+rVV10 on Γ alone, at its own lattice constant. The values of HSE06+rVV10, rev-vdW-DF2, RPBE are single points at those structures, and not their own minima or saddles. HSE06's rVV10 has our DFT code's own fitted damping. RPBE has no dispersion. The periodic cell is neutral, with one guest, and the sheet free-standing, with no substrate, metal film or field. Energies are static, with no zero-point or thermal terms, and with collinear spin and no spin–orbit coupling.", "search": "The learned potential PET-MAD-S 1.6 proposed the structures: it dropped the atom on up to ten spots of each face (or of one, where they're alike) and put it at 16 random places in the sheet, all within 3.5 Å of the defect's middle. The minima and tops given here were then relaxed in r²SCAN+rVV10, with every atom free and the cell fixed, the tops by a climbing elastic band. The atom was also dropped into the widest channel in r²SCAN+rVV10 itself. The path is the lowest over all those hops, which may be joined through copies by symmetry. Hops that looked far lower than the highest weren't climbed. No path was tried on which the atom stays behind in place of one of the sheet's, so a lower route may exist.", "lab_check": "The barriers are unchecked, as we found no measured one for a metal's passage through a known opening. Against related measurements, mostly on supported sheets or bulk crystals, r²SCAN+rVV10 missed two of our marks. Taking a top under the free atom's energy plus 0.3 eV as passable, it gave 4 of 5 reported outcomes (3 of them inferred with DFT's help), but not the only one that was blocked, Au at bilayer silica. For K on graphene it gave a binding 46% (0.46 eV) stronger, and a height just over 7% lower, than those on graphite, against marks of 25% and 7%. It met our marks on 6 bond lengths in graphene's holes (1.2% off on average; 4 are EXAFS fits of N-doped carbon powders) and on adatoms' sites and magnetism (5 of 6 right, but not Co's site).", "known_errors": "The search can miss a lower path or minimum. A second one, with other random starts and twice the effort, moved 5 of 58 random cases' barriers by over 0.1 eV: one down by 0.4 eV (53%), and four up by 8 to 14%. Another learned potential led DFT to a barrier over 0.1 eV lower in 2 of 27 (by 4 to 5%), and to such a deeper minimum in 1 of 28 (by 7% of its binding). Cells about twice as large moved 10 barriers by 0.05 eV on average (1.5% of their mean, but 45% of the smallest), and their binding energies by up to 7%, though the cases that depend most on the k-mesh weren't among them. In 4 cases VASP, on the same structures, differed by up to 0.02 eV in the barrier (at most 8%) and up to 0.13 eV in the binding energy (29% of that one).", "definitions": "A minimum counts if the guest has pulled none of the sheet's atoms from its place and lies within 4.3 Å of the defect's axis, or else only where no other was found. A landing is the lowest such one that an atom dropped from that side relaxed into, which can lie within the sheet, or at which the proposed paths stopped at over 0.5 Å from the middle on that side, if the way from there has the same top. A barrier is the path's top over that landing, so it leaves out the energy to get away again afterwards. The binding energy is the free atom's and the empty sheet's, less that of the deepest minimum that counts, which needn't lie on the path. A height is over the sheet's middle plane, as that lies about the atom. The solid metal is bcc W.", "empty_sheet": {"cell": "B33N33", "unstrained_lattice_constant_A": 2.499, "faces_are_alike": true, "widest_straight_channel_radius_to_the_nuclei_A": 2.84, "buckling_A": 0.01, "cell_moment_muB": {"r²SCAN+rVV10": 0.0, "HSE06+rVV10": 0.0, "rev-vdW-DF2": 0.0, "RPBE": 0.0}, "highest_filled_and_lowest_empty_level_from_the_upper_vacuum_eV": {"r²SCAN+rVV10": [-5.41, -2.42], "HSE06+rVV10": [-6.14, -2.23]}, "about": "This is the lowest form that was found from starts near the plain cut. One whose atoms have hopped to other sites could be lower.", "largest_move_as_the_opening_relaxed_A": 0.33}, "free_atom_moment_muB": {"r²SCAN+rVV10": 6.0, "HSE06+rVV10": 6.0, "rev-vdW-DF2": 6.0, "RPBE": 6.0}, "outcome": "From above the atom relaxes as far as it does from below, so no barrier was found on the way in. What holds it back is the depth of its minimum. In r²SCAN+rVV10 the opening holds the atom 6.4 eV more tightly than the perfect sheet does, so getting away costs more than passing.", "energies": {"barrier_from_above_eV": {"r²SCAN+rVV10": 0.0}, "binding_energy_eV": {"r²SCAN+rVV10": 6.77, "HSE06+rVV10": 6.68, "rev-vdW-DF2": 7.04, "RPBE": 6.37}, "deepest_minimum_over_the_solid_metal_eV": {"r²SCAN+rVV10": 1.59}, "deepest_minimum_over_an_adatom_on_the_perfect_sheet_eV": {"r²SCAN+rVV10": -6.43, "HSE06+rVV10": -6.35, "rev-vdW-DF2": -6.69, "RPBE": -6.48}}, "agreement": {"binding_energy": "The 4 functionals span 0.67 eV (10% of r²SCAN+rVV10's value), and agree on the sign."}, "landing_from_above": {"height_A": 0.0, "nearest_neighbours_A": {"N": [2.13], "B": [2.26]}, "guest_hirshfeld_moment_muB": 3.26, "guest_bader_charge_e": 0.98, "largest_move_of_a_sheet_atom_A": 0.34, "cell_moment_muB": {"r²SCAN+rVV10": 4.0, "HSE06+rVV10": 4.0, "rev-vdW-DF2": 4.0, "RPBE": 4.0}, "highest_filled_and_lowest_empty_level_from_the_upper_vacuum_eV": {"r²SCAN+rVV10": [-4.77, -3.71], "HSE06+rVV10": [-5.4, -3.49]}}, "structures": {"about": "Cartesian positions in Å, from r²SCAN+rVV10, of the guest and of 24 of the sheet's atoms about its way.", "cell": [[14.996, 0.0, 0.0], [-7.498, 12.987, 0.0], [0.0, 0.0, 14.0]], "empty": ["B -1.15 3.59 0.00", "N 0.00 2.84 0.00", "B 2.54 -2.80 0.00", "N 3.76 -3.61 0.00", "N 2.46 -1.42 0.00", "B 2.79 1.61 0.00", "N 3.77 0.70 0.00", "B 1.15 3.59 0.00", "N 2.49 2.91 0.01", "B 3.69 -0.80 0.00", "N -3.76 -3.61 0.00", "N -5.00 -1.45 0.00", "B -5.03 1.44 0.00", "N -3.77 0.70 0.00", "B -1.27 -5.08 0.00", "B -2.54 -2.80 0.00", "N -1.28 -3.61 0.00", "B -3.69 -0.80 0.00", "N -2.46 -1.42 0.00", "B -2.79 1.61 0.00", "N -2.49 2.91 -0.01", "B 1.27 -5.08 0.00", "B 0.00 -3.22 0.00", "N 1.28 -3.61 0.00"], "landing_from_above": ["W -0.40 -0.65 0.01", "B -1.18 3.56 0.00", "N 0.01 2.81 0.00", "B 2.43 -2.81 0.00", "N 3.70 -3.58 0.01", "N 2.37 -1.38 0.01", "B 2.80 1.63 0.00", "N 3.76 0.70 0.00", "B 1.16 3.59 0.00", "N 2.49 2.92 -0.01", "B 3.64 -0.78 0.00", "N -3.74 -3.61 -0.01", "N -4.96 -1.45 0.00", "B -4.99 1.43 0.00", "N -3.72 0.70 0.00", "B -1.26 -5.07 -0.01", "B -2.48 -2.88 0.00", "N -1.26 -3.64 0.00", "B -3.66 -0.76 0.00", "N -2.38 -1.43 0.00", "B -2.56 1.48 0.01", "N -2.48 2.87 0.01", "B 1.23 -5.04 0.00", "B -0.05 -2.88 0.00", "N 1.20 -3.59 0.00"]}, "run_times": ["relaxation with r²SCAN+rVV10 in our DFT code (2 atoms): 4 s on 8 vCPUs (AMD EPYC).", "starting structures, relaxed by the learned potential PET-MAD-S 1.6 (66 atoms): 75 s on 4 vCPUs (AMD EPYC).", "r²SCAN+rVV10 relaxations in our DFT code, with searches for lower electronic states, 22 runs (66 to 67 atoms): 25 to 605 s each on 16 vCPUs (AMD EPYC, Intel Xeon).", "a search for resting places and paths, by the learned potential PET-MAD-S 1.6 (67 atoms): 184 s on 8 vCPUs (AMD EPYC).", "single points in our DFT code, with searches for lower electronic states, by r²SCAN+rVV10, rev-vdW-DF2, RPBE, 3 runs (1 to 67 atoms): 45 to 219 s each on 16 vCPUs (AMD EPYC).", "HSE06+rVV10 single point in our DFT code, started from r²SCAN+rVV10's, with searches for lower electronic states, 3 runs (1 to 67 atoms): 19 to 27 s each on one H200.", "r²SCAN+rVV10 relaxation of the solid metal in our DFT code (1 atoms): 9 s on 8 vCPUs (AMD EPYC)."]}